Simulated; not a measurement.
{"formula": "In3Te4", "space_group": "R-3m", "property": "phonon-limited electrical resistivity", "method": {"name": "An attempt at harmonic phonons and their coupling to the electrons by linear response in r²SCAN, without spin–orbit coupling", "program": "dft", "known_error": "In our tests, several metals that have been made had an imaginary phonon in PBEsol, and of the 48 that didn't, three had one in r²SCAN."}, "notes": ["The second relaxation and the linear response have no dispersion forces."], "values": {"resistivity_300K_microohm_cm": null}, "structure": {"cell": {"a": 4.279, "c": 41.023}, "sites": [["In", "3a", 0, 0, 0], ["In", "6c", 0, 0, 0.4257], ["Te", "6c", 0, 0, 0.1279], ["Te", "6c", 0, 0, 0.2907]], "relaxed_in": "r²SCAN+rVV10", "starting_structure": "a calculated one from the Materials Project"}, "ground_state": {"method": "r²SCAN+rVV10", "program": "dft", "energy_above_hull_meV_per_atom": 23, "magnetic_order": "none"}, "notes_on_the_results": {"notes": ["No value is given. Its phonons are real at the calculated wavevectors but come out imaginary between them, as they do in a crystal that is nearly unstable, or on a mesh that is too coarse. One such is 1.3i meV, at q = (0, 0.1, 1.33) in the reciprocal axes of the cell that is given, which may be a real instability or the interpolation's fault. There were 2 runs, in which the phonons' mesh, the k-points and the Fermi surface's mesh stood for supercells of the following widths. At 17, 34 and 103 Å, some phonons came out imaginary between the calculated wavevectors. At 22, 45 and 134 Å, the same happened. No larger mesh was tried, by our limits on a calculation's memory and time. For the linear response, the crystal was first relaxed again in r²SCAN, where its volume is 3.8% larger, its cell's proportions change by 2% and its atoms move by up to 0.11 Å."]}, "run_times": {"this_property": ["r²SCAN single point (7 atoms, 49 k-points): 6 s on 4 vCPUs (AMD EPYC).", "r²SCAN relaxation (7 atoms, 196 k-points, 7 steps): 18 s on 4 vCPUs (AMD EPYC).", "r²SCAN relaxation (7 atoms, 432 k-points, 5 steps): 9 s on 16 vCPUs (AMD EPYC).", "r²SCAN DFPT electron–phonon coupling with its ground state, Boltzmann resistivity and Eliashberg equations, stopped early after an imaginary phonon, 2 runs (7 atoms): 65 min (128 k-points, 16-point q-mesh) and 8.3 h (392 k-points, 49-point q-mesh) on 60 vCPUs (Intel Xeon).", "Together these used 560 vCPU-hours."]}}